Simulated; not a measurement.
{"formula": "YCoB4", "space_group": "I4/mmm", "property": "electric field gradients and quadrupole couplings", "method": {"name": "r²SCAN", "program": "dft", "known_error": "In our tests on 74 crystals, 83 quadrupole couplings of various elements lay typically 10% from the measured ones, and within 25% four times in five, though small ones can be far off."}, "notes": ["The gradients are for atoms at rest. Vzz is the tensor's principal value of largest size. A coupling is the size of eQVzz/h, for the isotope's tabulated quadrupole moment Q (Stone, IAEA, INDC(NDS)-0833, 2021). A site's number counts its element's sites in the structure's order."], "caution": "Some of these results are doubtful; see the notes after them.", "values": {"sites": {"Y1": {"Vzz_1e21_V_per_m2": -1.87, "asymmetry": 0.0}, "Y2": {"Vzz_1e21_V_per_m2": -3.75, "asymmetry": 0.0}, "Co": {"Vzz_1e21_V_per_m2": -4.42, "asymmetry": 0.57, "isotope": "59Co", "quadrupole_coupling_size_MHz": 44.9, "highest_NQR_line_MHz": 9.3}, "B1": {"Vzz_1e21_V_per_m2": -0.89, "asymmetry": 0.08, "Vzz_axis": "at right angles to c (towards a neighbouring B)", "isotope": "11B", "quadrupole_coupling_size_MHz": 0.869, "highest_NQR_line_MHz": 0.435}, "B2": {"Vzz_1e21_V_per_m2": -0.8, "asymmetry": 0.12, "Vzz_axis": "along c", "isotope": "11B", "quadrupole_coupling_size_MHz": 0.787, "highest_NQR_line_MHz": 0.394}}}, "structure": {"cell": {"a": 7.52, "c": 8.431}, "sites": [["Y", "4d", 0, 0.5, 0.25], ["Y", "4e", 0, 0, 0.2921], ["Co", "8i", 0.2261, 0, 0], ["B", "16l", 0.223, 0.3879, 0], ["B", "16m", 0.2298, 0.2298, 0.1505]], "relaxed_in": "r²SCAN", "starting_structure": "a guess, made by putting other elements into another crystal's structure, and relaxing or resizing it with learned potentials"}, "ground_state": {"method": "r²SCAN", "program": "dft", "energy_above_hull_meV_per_atom": 0, "magnetic_order": "none"}, "notes_on_the_results": {"notes": ["By Löwdin's projections, B1's p orbital along the axis of Vzz holds 0.92 electrons, and the two across it 0.84 each on average; B2's p orbital along the axis of Vzz holds 0.89 electrons, and the two across it 0.88 each on average. These counts move charge from anions to cations, so they compare only between sites with like neighbours, and to about 0.03 electron. In our tests an imbalance of under 0.2 electron followed the gradient poorly.", "At Y1, Y2 and Co, a coarser mesh of k-points may change the gradient by up to a quarter, or by 0.04 × 10²¹ V/m² where it is small."]}, "run_times": {"this_property": ["r²SCAN single point with electric field gradients, 2 runs (24 atoms): 10 s (384 k-points) and 21 s (864 k-points) on 16 vCPUs (Intel Xeon).", "r²SCAN single point (24 atoms, 384 k-points): 9 s on 16 vCPUs (AMD EPYC).", "Together these used 11 vCPU-minutes."]}}